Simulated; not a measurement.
{"formula": "LiTl2NpSe4", "space_group": "P2/m", "property": "refractive index and optical absorption", "method": {"name": "r²SCAN+rVV10 by independent particles, moved to HSE06's gap, without excitons, local fields, phonons or spin–orbit coupling", "program": "dft", "known_error": "We have no test on magnets, and in our tests on 54 other crystals with direct gaps over 1.2 eV, it missed the refractive index measured below the gap by 3% on average."}, "notes": ["In a magnet one shift for all transitions is crude, and those within an ion's own shell, which colour many such crystals, are missing. With Tl and Np, spin–orbit coupling could lower the edge by anything from almost nothing to about 1.2 eV, and no value from this spectrum is corrected for that. If p, d or f levels of Tl and Np form a band edge, spin–orbit coupling mixes them, which can brighten a weak or forbidden transition, though not one that parity forbids, and can shrink the spread between polarisations. r²SCAN+rVV10 misplaces the f levels of Np, so the transitions from or to them are unreliable.", "Spin–orbit coupling, which is left out, splits a partly filled f shell, and may change the gap and this spectrum markedly.", "The onsets share the error of HSE06's gap. We have no test on such magnets, and in our tests on four magnetic dioxides of actinides HSE06 missed the measured gap by 0.3 eV on average.", "The remaining notes are on the crystal's structure and ground state.", "A partly filled 5f shell has several states in r²SCAN, and a calculation can end in one that is up to 0.1 eV per atom above the lowest, with another gap and another ranking of the magnetic orders.", "The ground state's moments on neptunium are the spins alone, without the orbital moments that spin–orbit coupling brings. The real moments on neptunium, and their order, may be quite different, or they may vanish.", "r²SCAN puts the filled 5f levels of neptunium too high and the empty ones too low, so the real gap may be much wider than r²SCAN's.", "The ground state's two gaps alone don't show whether spin–orbit coupling has inverted the bands.", "With spin–orbit coupling a gap in r²SCAN+rVV10 is usually too narrow, unless the bands are inverted, so it needn't be nearer the real one than the gap without.", "r²SCAN+rVV10 can choose the wrong magnetic order, or give one to a crystal that really has none."], "caution": "Some of these results are doubtful; see the notes after them.", "values": {"refractive_index_at_long_wavelengths": 3.72, "electronic_permittivity": 13.8, "refractive_index_at_589_nm": 2.91, "refractive_index_at_589_nm_by_polarisation": {"at 30° from c": 2.77, "along b": 2.89, "at 46° from a": 3.11}, "birefringence_at_long_wavelengths": 1.114, "birefringence_at_589_nm": 0.338, "abbe_number": null, "onset_of_direct_absorption_at_1_per_μm_eV": 0.67, "onset_above_band_gap_eV": 0.27, "onset_of_direct_absorption_at_10_per_μm_eV": 1.02, "direct_absorption_at_589_nm_per_μm": 20, "efficiency_of_an_ideal_solar_cell_0.5_μm_thick_by_direct_absorption_percent": 8.8}, "structure": {"cell": {"a": 6.786, "b": 4.163, "c": 7.901, "beta": 106.55}, "sites": [["Li", "1a", 0, 0, 0], ["Tl", "1f", 0, 0.5, 0.5], ["Tl", "1g", 0.5, 0, 0.5], ["Np", "1e", 0.5, 0.5, 0], ["Se", "2m", 0.2663, 0, 0.7958], ["Se", "2n", 0.2506, 0.5, 0.2047]], "relaxed_in": "r²SCAN+rVV10", "starting_structure": "a calculated one from the Alexandria database"}, "ground_state": {"method": "r²SCAN+rVV10", "program": "dft", "energy_above_hull_meV_per_atom": 75, "magnetic_order": "antiferromagnetic"}, "notes_on_the_results": {"notes": ["Every transition is moved down by 0.17 eV, which makes the least direct gap 0.47 eV, as in HSE06. The band gap in HSE06 is 0.40 eV, and without phonons nothing is absorbed between the two.", "The transition across r²SCAN+rVV10's least direct gap is forbidden or nearly so: its Kane energy 2|p|²/m is under 0.01 eV. The first transition at that point whose mean Kane energy is 1 eV or more lies 2.66 eV higher.", "Some polarisation reaches 1 per μm at 0.52 eV, and at 0.74 eV all of them do, a spread of 0.22 eV. The first polarisation lies at 29° from a and the last at 31° from a, 60° apart.", "Up to 7 eV, the mean ε₂, smoothed by 0.1 eV, has peaks of 11 at 1.2 eV and 12 at 4.9 eV.", "Light of 589 nm lies above the direct gap, so the index there is the real part of a complex one, which we haven't tested and which can change fast with the wavelength. The mean index rises by 0.1932 from 656 to 486 nm, for an Abbe number of 9.9, which doesn't count, since the crystal absorbs at or near those wavelengths.", "Sunlight (AM1.5G) offers 67.0 mA/cm² above the band gap of 0.40 eV, of which a film 500 nm thick on a mirror, with no reflection at its front, absorbs 62.8 by direct transitions. With only the radiative loss of a perfect absorber with that gap, a film's efficiency would be 8.8%."]}, "run_times": {"this_property": ["HSE06 single point with band energies, 2 runs (16 atoms, 18 k-points, bands at 12 k-points, spin-polarised): 15 to 17 min each on 16 vCPUs (Intel Xeon).", "PBEsol+U single point, 2 runs (16 atoms, 8 k-points, spin-polarised): 30 to 36 s each on 4 vCPUs (Intel Xeon).", "PBEsol+U search for the lowest filling of the orbitals (16 atoms, 8 k-points, spin-polarised, light settings): 4.7 min on 4 vCPUs (Intel Xeon).", "r²SCAN+rVV10 single point with independent-particle optics, 2 runs (16 atoms, 100 k-points, spin-polarised): 2.8 min (1 k-point for the optics, 49 empty bands) and 31 min (101 empty bands, k·p interpolation between the k-points) on 16 vCPUs (Intel Xeon).", "Together these used 18 vCPU-hours."]}}